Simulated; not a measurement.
{"formula": "Cu3CrS4", "space_group": "P-43m", "property": "magnetocrystalline anisotropy and orbital moments", "method": {"name": "r²SCAN with spin–orbit coupling, by second variation with a local stand-in for r²SCAN's exchange–correlation kernel in the spins' response", "program": "dft", "known_error": "We haven't tested its orbital moments against measurements."}, "notes": ["Orbital moments are means over a site's atoms, within atomic spheres, in second variation, and positive where parallel to the atom's spin.", "The finest k-mesh has 256 points, with 94 empty bands and a smearing of 0.1 eV.", "The remaining notes are on the crystal's structure and ground state.", "Without a U, r²SCAN can turn an insulating sulfide or selenide with moments into a metal, as r²SCAN did GaV₄S₈ in our tests, though most such metals had no gap in HSE06 either.", "r²SCAN can give a metal moments that are too large, or that the real one lacks, and can choose the wrong order."], "structure": {"cell": {"a": 5.382}, "sites": [["Cu", "3c", 0, 0.5, 0.5], ["Cr", "1b", 0.5, 0.5, 0.5], ["S", "4e", 0.2655, 0.2655, 0.2655]], "relaxed_in": "r²SCAN", "starting_structure": "a calculated one, made by putting other elements into a structure from the Materials Project or the Crystallography Open Database and relaxing it with the learned potential PET-OMat"}, "values": {"anisotropy_constant_MJ_per_m3": null, "spin_magnetisation_T": 0.07, "orbital_moments_μB": {"spins along a": {"Cu": 0.008, "Cr": -0.021}}}, "ground_state": {"method": "r²SCAN", "program": "dft", "energy_above_hull_meV_per_atom": 46, "magnetic_order": "ferromagnetic"}, "notes_on_the_results": {"notes": ["Spin–orbit coupling is added to the collinear state by second variation. In r²SCAN the spin moments within atomic spheres are Cu −0.07, Cr 1.35, S −0.05 μB.", "The crystal and its order are cubic, so to second order in the coupling no direction is favoured. The fourth-order constant that is left isn't calculated. In a metal it is usually some hundredths of a MJ/m³, but can be much more where an atom has a large orbital moment."]}, "run_times": {"this_property": ["r²SCAN single point with force-theorem magnetic anisotropy (8 atoms, 256 k-points, spin-polarised): 77 s on 4 vCPUs (AMD EPYC)."]}}